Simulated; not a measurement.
{"formula": "ScPdGa", "space_group": "Pnma", "property": "surface energy and work function", "of": {"face": "(1 0 0)", "terminations": ["half a plane of Sc, with Sc at 0.11 Å beneath it as cut", "half a plane of Sc, with Ga at 1.21 Å beneath it as cut"]}, "method": {"name": "r²SCAN on a slab", "program": "dft", "known_error": "In our r²SCAN tests, work functions were 0.2 eV too low on average and up to 0.7 (37 faces of 16 crystals), and five elements' mean surface energies within 21% of measurement; compounds' are untested."}, "notes": ["The surface stress is rough: in our test on one face of a metal, it went from 0.8 to 1.9 N/m with the mesh and the thickness.", "The cut leaves half of one plane on each side, and a face that ends in a whole plane can have very different values.", "The cut breaks 18.2 Sc–Ga (2.96 to 3.03 Å), 18.2 Sc–Pd (2.82 to 3.17 Å), 6.1 Pd–Ga (2.71 Å) and 6.1 Sc–Sc (3.18 Å) bonds per nm², for the two new faces together.", "The slab's two sides differ, so its energy and stress are their means, and any pair of numbers is in the order of the terminations.", "The slab is bare and stoichiometric. A learned potential (PET-OMat) chose its cut and starting positions, from which r²SCAN relaxed it, with its middle held. A reconstruction may have been missed, and no other thickness was tried."], "caution": "The crystal's structure or ground state is in some doubt; see the notes after the results.", "structure": {"cell": {"a": 6.279, "b": 4.373, "c": 7.534}, "sites": [["Sc", "4c", -0.0088, 0.25, 0.2172], ["Pd", "4c", 0.23, 0.25, 0.5877], ["Ga", "4c", 0.299, 0.25, 0.9189]], "relaxed_in": "r²SCAN", "starting_structure": "a calculated one from the Materials Project", "slab": {"atoms": 48, "thickness_A": 12.6, "surface_cell": {"a": 4.37, "b": 15.07, "gamma": 90.0}}}, "values": {"mean_surface_energy_J_per_m2": 1.48, "work_function_eV": [2.74, 3.6], "mean_tensile_surface_stress_averaged_over_directions_N_per_m": 0.8, "outer_atoms_move_out_from_slab_middle_A": [{"Sc": -0.2}, {"Sc": -0.29}]}, "ground_state": {"method": "r²SCAN", "program": "dft", "energy_above_hull_meV_per_atom": 0, "magnetic_order": "none"}, "notes_on_the_results": {"notes": ["Another cut of this face gives 1.47 J/m², as the mean of its two sides.", "Another cut of this face gives 1.48 J/m².", "The remaining notes are on the crystal's structure and ground state.", "Learned potentials relaxed some other structures of this formula and put them higher, and DFT didn't calculate them, so one may still be lower."]}, "run_times": {"this_property": ["The learned potential PET-OMat, first guess at the structure, which DFT may not use (12 atoms): 7 s on 4 vCPUs (Intel Xeon).", "The learned potential PET-OMat, screening and relaxations of candidate slabs, 4 runs (at most 112 atoms): from 52 s (1 face) to 5.4 min (13 faces) on 16 vCPUs (AMD EPYC), summing to 8.4 min.", "r²SCAN relaxation in a fixed cell, 2 runs (36 atoms, 36 k-points, cell with vacuum): 4 s (5 steps) and 5 s (7 steps) on one H100 GPU.", "r²SCAN relaxation in a fixed cell (24 atoms, 45 k-points, cell with vacuum, 4 steps): 3.2 min on 4 vCPUs (Intel Xeon 6975P-C).", "r²SCAN single point, 5 runs: from 70 s (12 atoms, 1,092 k-points) to 10 min (36 atoms, 78 k-points, cell with vacuum) on 4 vCPUs, summing to 20 min.", "r²SCAN relaxation in a fixed cell, 3 runs (cell with vacuum): from 27 s (24 atoms, 45 k-points, 5 steps) to 3.6 min (48 atoms, 27 k-points, 5 steps) on 16 vCPUs, summing to 5.1 min.", "r²SCAN single point, 5 runs: from 16 s (12 atoms, 1,053 k-points) to 2.4 min (48 atoms, 52 k-points, cell with vacuum) on 16 vCPUs, summing to 4.6 min.", "Together these used 6.3 vCPU-hours and 9 s of an H100.", "These runs were for 6 cuts of its faces together."]}}